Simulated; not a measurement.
{"material": "La₀.₅Bi₀.₅Al₀.₇₅Y₀.₂₅O₃/KSbO₃ on KSbO₃(001)", "family": "junctions of perovskite oxides", "design": {"substrate": "KSbO3", "face": "001", "first": "La0.5Bi0.5Al0.75Y0.25O3", "second": "KSbO3"}, "method": "PAW at 520 eV. Each layer is relaxed in r²SCAN as a strained bulk crystal. Its band edges are those of a dielectric-dependent hybrid, which is PBE0 with its share of exact exchange set once to the inverse of the layer's electronic permittivity in r²SCAN. r²SCAN adds the shifts from a finer k-mesh and from spin–orbit coupling. The potentials at the atoms of an r²SCAN superlattice line up the two layers, whose middles are held while the interfaces relax, and the barriers are the mean of its two interfaces'.", "check_against_measurements": {"summary": "The barrier for holes was compared with five measured junctions (Schafranek et al., 2011; Treske et al., 2015; Baniecki et al., 2017; Kim et al., 2019; Hoffmann et al., 2026), which are too few for a verdict. Two of the five are photoemission values that their authors think 0.3 and 0.4 eV too small, and two more junctions were left out since laboratories disagree. Its mean error was 0.58 eV in a value, more than the measured values' mean size of 0.34 eV, and 0.43 eV in a change between two junctions, which beats predicting no change (0.73 eV) only through one of the five. Two barriers calculated as 1.1 eV were measured as 0.16 and 0.30 eV, and one calculated as −0.54 eV as 0.15 eV. HSE06, which hadn't been chosen beforehand, did better on the same five, with 0.37 eV in a value and 0.16 eV in a change. The barrier for electrons did worse than predicting no change, with a mean error of 1.2 eV on six junctions, whose values were derived from valence offsets and gaps, or from tunnelling fits that their authors call underestimates (Kim et al., 2017 and 2019; Cho et al., 2021). Alloys and the gaps are unchecked.", "properties": {"barrier for holes": {"bar": "missed, with too few cases, an error in a change of 0.43 eV, against a bar of 0.35 and 0.73 for predicting no change, and an error in a value of 0.58 eV, against a bar of 0.17", "least_change_taken_as_resolved": "0.75 eV"}}, "failed": {"barrier for electrons": "an error in a change of 0.83 eV, against a bar of 0.13 and 0.27 for predicting no change"}}, "no_result": "A layer has next to no gap in r²SCAN, so it has no permittivity to set the hybrid by.", "run_times": ["r²SCAN relaxation of a strained layer in the DFT code, 4 runs (20 atoms): 31 to 120 s each on 16 vCPUs (AMD EPYC, Intel Xeon).", "r²SCAN bands and permittivity of a strained layer in the DFT code (20 atoms): 112 s on 16 vCPUs (Intel Xeon).", "r²SCAN bands and permittivity of a strained layer in the DFT code, with no result: 6 s on 16 vCPUs (AMD EPYC).", "r²SCAN relaxation of the superlattice (120 atoms): 335 s on 16 vCPUs (Intel Xeon)."]}